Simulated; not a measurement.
{"subject": "A step of wet etching: the Si–Si bond of SiF₃–SiH₂BH₃⁻, attacked in water by H₂O₂, as an oxidant, with 3 further water molecules", "context": "The cluster is a free molecule that stands for one site of boron-doped silicon, with no lattice to hold it. The etchant is met in peroxide baths. Clusters and etchants are crossed systematically, so this needn't be a workable etch, and one step's rate isn't a film's etch rate.", "cluster_smiles": "[BH3-][SiH2:2][Si:1](F)(F)F", "etchant_smiles": "[OH:3][OH:4]", "numbered_atoms": "1 is the centre, 2 leaves it, and 3 or an atom like it attacks, and parts from 4. Protons on N, O, S and halogens are free to move, so the names are of the starting forms.", "total_charge": -1, "method": {"search": "A learned potential (OrbMol-v2), with a correction for the solvent that we fitted to DFT, searched at random for the complexes, intermediates and saddles, with protons passing directly or by way of the other molecules. It kept only paths on which the named etchant breaks the named bond, though a water may bind the centre too, and which leave the cluster's other bonds whole. So an attack by another of the molecules, on another bond or on a capping group may be faster. Most of that search ran on a quicker network that we taught to copy the potential, which then refined the lowest. All structures are closed shells, so no path by way of radicals, or of the solid's own electrons and holes, was searched.", "structures_and_vibrations": "B3LYP-D4 in PySCF, in a C-PCM continuum of water with SMD's radii (but at least 2 Å for metals), then converged the lowest candidates, followed each saddle downhill to both its ends by relaxations in short steps, and gave the vibrations, by differences of its forces. Its basis is def2-SVP on H to F, and def2-TZVP on heavier atoms without the main groups' f functions, with diffuse functions on N, chalcogens and halogens. Every structure, vibration and energy here is from DFT or beyond. ", "energies": "Final energies are single points by PySCF, in the def2-TZVPD basis with density fitting, in SMD's continuum of water at 25 °C, with SMD18's radii for Br and I and at least 2 Å for each metal. Elements past Kr have def2's scalar-relativistic core potentials, and there is no other relativity, no spin–orbit coupling and no counterpoise correction. The second continuum is C-PCM, with 1.2 times the van der Waals radii (1.32 Å for H, and at least 2.4 Å for metals) and no surface tensions. The values in a vacuum are on the same structures. There most ions with two or more negative charges don't bind their last electrons, which only the basis holds in. CCSD(T) is a composite estimate of its basis limit in a vacuum, with ωB97M-V's solvation energy added: Hartree–Fock in quadruple zeta, MP2's correlation extrapolated from triple and quadruple zeta (both by PySCF), and Psi4's DLPNO-CCSD(T) less its local MP2 in triple zeta, with its normal cut-offs, but for a tight one on pairs and looser ones on triples. The bases are jun-cc-pV(n+d)Z for H, B to F and Al to Cl, cc-pwCVnZ for the d block, and aug-cc-pwCVnZ less its highest diffuse shell for the heavier p block, with core potentials from Cu on. The d block's outer cores and the heavier p block's d shells are correlated, and other cores are frozen. On 14 small reactions of ours, the local approximation was 0.014 eV (0.6% of their mean size) from canonical CCSD(T) on average, and at most 0.04 eV (3%), and bound every complex a little too weakly.", "charges_and_bond_orders": "Charges, Wiberg's bond orders (both in intrinsic atomic orbitals) and frontier levels are ωB97M-V's in SMD. Atoms are numbered by their lines in that point's own structure, and angles are in degrees.", "free_energies": "A free energy adds to each method's energy the zero-point and thermal terms of a rigid rotor and harmonic oscillator, with Grimme's free-rotor entropy for soft modes, at 1 mol/L. Each state is the lowest arrangement that was found for it, with no symmetry number or entropy of conformers, so values are for one bond. Changes of conformer and of hydrogen bonds, the moves of protons away from an intermediate's centre or within the reactants' and products' complexes, and a metal's uptake of water are all taken to be fast.", "barriers_and_rates": "The barrier is the largest rise in free energy along the path, from the separate reactants, their complex, or any intermediate that is reached before that rise's top. B3LYP-D4, with estimated thermal terms, judges which minima off the path are so reached. But where such a minimum seemed deep enough to raise the barrier, and its way in lay within about 30 kJ/mol of that top, ωB97M-V at 25 °C settles it for all methods. Every method's barrier is along the path that is lowest by ωB97M-V, which needn't be its own lowest. Rates are Eyring's, with no tunnelling or recrossing. The continuum is that of pure water at 25 °C at every temperature, which is a rough stand-in for a hot or concentrated bath, and its own entropy is counted in the energy. Bringing molecules together costs a gas's entropy here, so a barrier from the separate reactants probably grows too fast with temperature, by roughly 15 kJ/mol in 100 K, and these rates give no reliable activation energy."}, "known_errors": "These calculations missed their check against measurements, in every method. On 31 measured rates of molecules in water, ωB97M-V's barriers are 13 kJ/mol (17%) off on average, which is over a hundredfold in rate. It orders 49 of 53 clearly different pairs of molecules' rates rightly, but its differences are about as far off as the measured ones are large. Against 19 etch rates of Si, Ge and their compounds, each taken as one site's barrier, it's 27 kJ/mol (30%) off, and orders only 16 of 21 clear pairs rightly, so it doesn't predict selectivities. Its 22 activation energies are 30 kJ/mol (51%) too low on average. No molecule tested an oxidation, fluoride's attack on Si, or any bond of Si or Ge but Si–O, and nothing tested HfO₂, ZrO₂, a low-k film or any III–V compound but AlN. For Si–Si and Si–H bonds, ωB97M-V's barriers are 4 kJ/mol (5%) off on average against five etch rates of silicon, in baths with no oxidant. In our oxidations by peroxides, ωB97M-V is on average 14 kJ/mol (about 12% of the barrier) above CCSD(T) at 100 highest saddles whose O–O is over 1.7 Å, by up to 49, but on average level with it at 292 shorter ones. So a barrier with a long O–O is probably too high, and its choice between two mechanisms with unlike O–O lengths is unreliable. The products' complex is the lowest oxidised form that was found, which may lie further steps beyond the last saddle. In our own tests, three new searches in place of the one, with an earlier and less thorough way of following them up, moved 102 barriers by 4 kJ/mol (6%) on average, 13 of them by over 10, and by at most 26. Converging and vibrating the structures again in a triple-zeta basis on every atom moved 21 smaller cases' barriers by 1.2 kJ/mol (1.4%) on average, and by at most 4. The forces leave out the grid's response. Adding it, on a finer grid, moved 34 structures' free energies by 0.3 kJ/mol on average (0.4% of a typical barrier), and by at most 3.", "separate_reactants": {"about": "The zero of every level is the cluster alone at 1 mol/L, and the etchant together with its waters at 1 mol/L, each in the continuum.", "cluster": {"centre": "Si3", "centre's_charge": 1.64, "centre's_neighbours": [{"atoms": "Si3–Si2", "group": "SiH₂(B), which leaves", "length_ang": 2.332, "bond_order": 0.93, "charge": 0.29}, {"atoms": "Si3–F4", "group": "F", "length_ang": 1.619, "bond_order": 0.63, "charge": -0.59, "hydrogen_bonds_accepted": 0, "angle_from_the_leaving_atom": 114}, {"atoms": "Si3–F5", "group": "F", "length_ang": 1.62, "bond_order": 0.63, "charge": -0.59, "hydrogen_bonds_accepted": 0, "angle_from_the_leaving_atom": 118}, {"atoms": "Si3–F6", "group": "F", "length_ang": 1.619, "bond_order": 0.63, "charge": -0.59, "hydrogen_bonds_accepted": 0, "angle_from_the_leaving_atom": 114}], "highest_filled_eV": -9.076, "lowest_empty_eV": 0.891}, "etchant_with_its_waters": {"molecules": "H₂O₂ + 3 H₂O", "highest_filled_eV": -10.452}}, "mechanism": "oxidation in several steps", "lowest_path_found": [{"point": "the reactants' complex", "molecules": "BSi₂H₅F₃⁻ + H₂O₂ + 3 H₂O", "free_energy_at_25_C_kJ_per_mol": {"ωB97M-V": 32.8, "PBE0-D3(BJ)": 28.6, "r²SCAN-D4": 26.9, "LC-ωPBE-D3(BJ)": 35.7, "CCSD(T)": 35.5, "ωB97M-V in C-PCM": 36.3}, "energy_without_thermal_terms_by_ωB97M-V_kJ_per_mol": -25.3, "centre": "Si3", "centre's_charge": 1.63, "centre's_neighbours": [{"atoms": "Si3–Si2", "group": "SiH₂(B), which leaves", "length_ang": 2.333, "bond_order": 0.93, "charge": 0.3}, {"atoms": "Si3–F4", "group": "F", "length_ang": 1.624, "bond_order": 0.62, "charge": -0.58, "hydrogen_bonds_accepted": 1, "angle_from_the_leaving_atom": 114}, {"atoms": "Si3–F5", "group": "F", "length_ang": 1.615, "bond_order": 0.63, "charge": -0.58, "hydrogen_bonds_accepted": 0, "angle_from_the_leaving_atom": 115}, {"atoms": "Si3–F6", "group": "F", "length_ang": 1.618, "bond_order": 0.64, "charge": -0.58, "hydrogen_bonds_accepted": 0, "angle_from_the_leaving_atom": 117}]}, {"point": "saddle 1", "what": "Between the two ends of its descents, Si3–O7 forms and H17 moves from O7 to O10.", "unstable_mode_per_cm": "460i", "that_mode_mostly_changes": ["O10–H17", "O7–H17"], "free_energy_at_25_C_kJ_per_mol": {"ωB97M-V": 54.6, "PBE0-D3(BJ)": 48.6, "r²SCAN-D4": 38.8, "LC-ωPBE-D3(BJ)": 51.3, "CCSD(T)": 64.1, "ωB97M-V in C-PCM": 57.7}, "energy_without_thermal_terms_by_ωB97M-V_kJ_per_mol": -0.1, "note": "By ωB97M-V, with the thermal terms, it lies under a neighbouring minimum, and so is no barrier from that side.", "centre": "Si3", "centre's_charge": 1.59, "centre's_neighbours": [{"atoms": "Si3–Si2", "group": "SiH₂(B), which leaves", "length_ang": 2.355, "bond_order": 0.91, "charge": 0.26}, {"atoms": "Si3–F4", "group": "F", "length_ang": 1.693, "bond_order": 0.53, "charge": -0.64, "hydrogen_bonds_accepted": 0, "angle_from_the_leaving_atom": 97}, {"atoms": "Si3–F5", "group": "F", "length_ang": 1.656, "bond_order": 0.56, "charge": -0.59, "hydrogen_bonds_accepted": 1, "angle_from_the_leaving_atom": 125}, {"atoms": "Si3–F6", "group": "F", "length_ang": 1.641, "bond_order": 0.6, "charge": -0.6, "hydrogen_bonds_accepted": 0, "angle_from_the_leaving_atom": 122}, {"atoms": "Si3–O7", "group": "OH(O)", "length_ang": 1.972, "bond_order": 0.36, "charge": -0.44, "hydrogen_bonds_accepted": 0, "angle_from_the_leaving_atom": 94}], "other_changing_bonds": [{"atoms": "O7–H17", "length_ang": 1.202, "bond_order": 0.42}, {"atoms": "O10–H17", "length_ang": 1.213, "bond_order": 0.41}]}, {"point": "intermediate 1", "what": "an adduct", "molecules": "BSi₂H₆O₂F₃²⁻ + H₃O⁺ + 2 H₂O", "free_energy_at_25_C_kJ_per_mol": {"ωB97M-V": 63.4, "PBE0-D3(BJ)": 57.2, "r²SCAN-D4": 47.9, "LC-ωPBE-D3(BJ)": 60.3, "CCSD(T)": 72.1, "ωB97M-V in C-PCM": 70.3}, "energy_without_thermal_terms_by_ωB97M-V_kJ_per_mol": 0.3, "centre": "Si3", "centre's_charge": 1.6, "centre's_neighbours": [{"atoms": "Si3–Si2", "group": "SiH₂(B), which leaves", "length_ang": 2.359, "bond_order": 0.9, "charge": 0.24}, {"atoms": "Si3–F4", "group": "F", "length_ang": 1.711, "bond_order": 0.51, "charge": -0.65, "hydrogen_bonds_accepted": 0, "angle_from_the_leaving_atom": 95}, {"atoms": "Si3–F5", "group": "F", "length_ang": 1.668, "bond_order": 0.55, "charge": -0.59, "hydrogen_bonds_accepted": 1, "angle_from_the_leaving_atom": 126}, {"atoms": "Si3–F6", "group": "F", "length_ang": 1.652, "bond_order": 0.59, "charge": -0.61, "hydrogen_bonds_accepted": 0, "angle_from_the_leaving_atom": 122}, {"atoms": "Si3–O7", "group": "O(O)", "length_ang": 1.873, "bond_order": 0.43, "charge": -0.51, "hydrogen_bonds_accepted": 1, "angle_from_the_leaving_atom": 95}]}, {"point": "saddle 2", "what": "Between the two ends of its descents, Si2–O7 forms, Si3–Si2 breaks, O7–O8 breaks and H18 moves from O10 to O8.", "unstable_mode_per_cm": "460i", "that_mode_mostly_changes": ["O7–O8", "Si2–O7"], "free_energy_at_25_C_kJ_per_mol": {"ωB97M-V": 91.2, "PBE0-D3(BJ)": 74.1, "r²SCAN-D4": 35.9, "LC-ωPBE-D3(BJ)": 107.5, "CCSD(T)": 92.0, "ωB97M-V in C-PCM": 99.7}, "energy_without_thermal_terms_by_ωB97M-V_kJ_per_mol": 27.9, "centre": "Si3", "centre's_charge": 1.68, "centre's_neighbours": [{"atoms": "Si3–Si2", "group": "SiH₂(B), which leaves", "length_ang": 2.43, "bond_order": 0.71, "charge": 0.3}, {"atoms": "Si3–F4", "group": "F", "length_ang": 1.647, "bond_order": 0.59, "charge": -0.61, "hydrogen_bonds_accepted": 0, "angle_from_the_leaving_atom": 134}, {"atoms": "Si3–F5", "group": "F", "length_ang": 1.661, "bond_order": 0.56, "charge": -0.59, "hydrogen_bonds_accepted": 1, "angle_from_the_leaving_atom": 122}, {"atoms": "Si3–F6", "group": "F", "length_ang": 1.691, "bond_order": 0.51, "charge": -0.64, "hydrogen_bonds_accepted": 0, "angle_from_the_leaving_atom": 91}, {"atoms": "Si3–O7", "group": "O(O)", "length_ang": 1.71, "bond_order": 0.65, "charge": -0.59, "hydrogen_bonds_accepted": 0, "angle_from_the_leaving_atom": 76}], "other_changing_bonds": [{"atoms": "Si2–O7", "length_ang": 2.601, "bond_order": 0.15}, {"atoms": "O7–O8", "length_ang": 1.648, "bond_order": 0.76}, {"atoms": "O8–H18", "length_ang": 1.491, "bond_order": 0.2}, {"atoms": "O10–H18", "length_ang": 1.043, "bond_order": 0.63}]}, {"point": "the products' complex", "molecules": "BSi₂H₅OF₃⁻ + 4 H₂O", "free_energy_at_25_C_kJ_per_mol": {"PBE0-D3(BJ)": -474.9, "r²SCAN-D4": -494.6, "LC-ωPBE-D3(BJ)": -487.3, "CCSD(T)": -506.2, "ωB97M-V in C-PCM": -497.4}, "energy_without_thermal_terms_by_ωB97M-V_kJ_per_mol": -553.1, "centre": "Si3", "centre's_charge": 2.11, "centre's_neighbours": [{"atoms": "Si3–Si2", "group": "SiH₂(B)(O), which leaves", "length_ang": 3.072, "bond_order": 0, "charge": 0.93}, {"atoms": "Si3–F4", "group": "F", "length_ang": 1.591, "bond_order": 0.65, "charge": -0.57, "hydrogen_bonds_accepted": 0}, {"atoms": "Si3–F5", "group": "F", "length_ang": 1.588, "bond_order": 0.65, "charge": -0.56, "hydrogen_bonds_accepted": 0}, {"atoms": "Si3–F6", "group": "F", "length_ang": 1.588, "bond_order": 0.66, "charge": -0.56, "hydrogen_bonds_accepted": 0}, {"atoms": "Si3–O8", "group": "O(Si)", "length_ang": 1.579, "bond_order": 0.84, "charge": -1.01, "hydrogen_bonds_accepted": 1}]}], "barrier": {"at_25_C_kJ_per_mol": {"ωB97M-V": 91.2, "PBE0-D3(BJ)": 74.1, "r²SCAN-D4": 47.9, "LC-ωPBE-D3(BJ)": 107.5, "CCSD(T)": 92.0, "ωB97M-V in C-PCM": 99.7}, "range_over_the_methods_kJ_per_mol": 59.6, "that_range_as_percent_of_ωB97M-V's_barrier": 65, "by_ωB97M-V_it_runs": "from the separate reactants to saddle 2", "its_parts_by_ωB97M-V_kJ_per_mol": {"energy_in_a_vacuum": -16.0, "the_continuum": 43.9, "zero_point_energy": 4.5, "thermal_enthalpy": -4.6, "minus_T_times_entropy": 63.4}, "the_same_rise_by_the_structures'_B3LYP-D4_kJ_per_mol": 72.2}, "rates": [{"celsius": 25, "barrier_by_ωB97M-V_kJ_per_mol": 91.2, "log10_of_the_rate_per_second_with_1_mol_per_L_of_etchant": {"ωB97M-V": -3.2, "PBE0-D3(BJ)": -0.2, "r²SCAN-D4": 4.4, "LC-ωPBE-D3(BJ)": -6.0, "CCSD(T)": -3.3, "ωB97M-V in C-PCM": -4.7}, "log10_of_the_dilute_rate_constant_from_the_separate_reactants_by_ωB97M-V_L_per_mol_s": -3.2}, {"celsius": 80, "barrier_by_ωB97M-V_kJ_per_mol": 103.0, "log10_of_the_rate_per_second_with_1_mol_per_L_of_etchant": {"ωB97M-V": -2.4, "PBE0-D3(BJ)": 0.1, "r²SCAN-D4": 4.1, "LC-ωPBE-D3(BJ)": -4.8, "CCSD(T)": -2.5, "ωB97M-V in C-PCM": -3.6}}], "net_reaction": {"about": "That bond's reaction with the neutral reagent, between separate molecules in the continuum with no explicit water, each at 1 mol/L but for water, which is pure. The path's own products may differ from these, as by taking up water. Against eight measured equilibria, ωB97M-V's net reactions are 28 kJ/mol (109%) too favourable for the four in which HF replaces a borate's OH, and 6 (47%) off on average for the rest.", "smiles": "OO + [BH3-][SiH2][Si](F)(F)F >> O + [BH3-][SiH2]O[Si](F)(F)F", "free_energy_at_25_C_kJ_per_mol": {"ωB97M-V": -524.7, "PBE0-D3(BJ)": -501.2, "r²SCAN-D4": -518.1, "LC-ωPBE-D3(BJ)": -515.6, "CCSD(T)": -538.8, "ωB97M-V in C-PCM": -526.0}, "energy_without_thermal_terms_by_ωB97M-V_kJ_per_mol": -540.6}, "starts_in_the_search": 8699, "series": ["SiF₃ bound to a substituted Si, in which what changes is the group that leaves", "SiF₃–SiH₂BH₃⁻ with each etchant"], "structures_ang": {"the separate cluster": ["B 0.691 -1.728 -0.351", "Si -0.611 -0.224 -0.657", "Si -0.169 1.593 0.735", "F 1.333 2.183 0.599", "F -1.087 2.918 0.575", "F -0.286 1.270 2.318", "H 1.826 -1.302 -0.575", "H 0.404 -2.642 -1.129", "H 0.584 -2.096 0.821", "H -0.623 0.468 -1.987", "H -2.063 -0.440 -0.350"], "the reactants' complex": ["B -2.180 1.260 -0.642", "Si -2.033 -0.164 -2.055", "Si 0.041 -1.230 -2.106", "F 1.304 -0.226 -2.290", "F 0.431 -2.053 -0.772", "F 0.286 -2.313 -3.283", "O -1.048 -1.076 2.060", "O -0.018 -0.368 2.779", "O 0.521 1.943 1.203", "O 2.720 0.679 0.154", "O 2.244 -1.410 1.846", "H -2.096 0.745 0.474", "H -1.276 2.077 -0.825", "H -3.279 1.802 -0.766", "H -2.936 -1.357 -1.972", "H -2.123 0.267 -3.487", "H -1.341 -0.419 1.391", "H 0.824 -0.811 2.455", "H -0.213 1.926 0.556", "H 0.289 1.235 1.841", "H 1.936 1.200 0.463", "H 2.495 0.414 -0.752", "H 2.509 -0.695 1.210", "H 2.942 -1.428 2.518"], "saddle 1": ["B 1.323 0.976 -1.566", "Si 1.119 -1.020 -1.777", "Si 0.188 -2.305 -0.036", "F -0.229 -3.645 -0.982", "F -1.370 -2.179 0.512", "F 1.121 -3.227 0.950", "O 0.431 -0.893 1.319", "O 1.767 -0.375 1.377", "O -3.156 0.029 0.384", "O -1.081 0.924 1.814", "O -0.028 3.044 0.612", "H 1.994 1.292 -0.575", "H 0.192 1.462 -1.489", "H 1.897 1.406 -2.569", "H 2.393 -1.779 -2.030", "H 0.262 -1.414 -2.945", "H -0.317 0.019 1.550", "H 1.811 0.234 0.598", "H -2.775 -0.865 0.310", "H -4.000 -0.092 0.847", "H -1.922 0.703 1.322", "H -0.715 1.762 1.403", "H 0.728 3.394 1.108", "H 0.367 2.548 -0.138"], "intermediate 1": ["B 1.782 0.896 -1.344", "Si 1.473 -1.082 -1.623", "Si 0.086 -2.243 -0.109", "F -0.318 -3.492 -1.206", "F -1.542 -1.963 0.125", "F 0.698 -3.362 0.942", "O 0.241 -0.969 1.255", "O 1.621 -0.681 1.551", "O -3.293 0.195 0.543", "O -1.154 1.038 1.757", "O -0.035 2.950 0.444", "H 2.157 1.167 -0.194", "H 0.713 1.469 -1.580", "H 2.643 1.287 -2.136", "H 2.719 -1.929 -1.605", "H 0.884 -1.405 -2.967", "H -0.547 0.200 1.552", "H 1.844 0.016 0.887", "H -4.049 -0.020 1.111", "H -2.892 -0.664 0.310", "H -2.048 0.812 1.333", "H -0.754 1.829 1.244", "H 0.443 2.444 -0.253", "H -0.671 3.505 -0.037"], "saddle 2": ["B 1.688 -1.231 1.161", "Si 0.140 -0.301 2.078", "Si -1.912 -0.753 0.856", "F -3.489 -0.337 1.082", "F -1.901 -1.537 -0.608", "F -2.106 -2.211 1.691", "O -1.383 0.759 0.256", "O -2.088 1.396 -1.091", "O 0.528 -1.298 -1.992", "O 0.127 1.227 -2.296", "O 1.900 1.955 -0.542", "H 2.648 -1.269 1.935", "H 2.020 -0.601 0.147", "H 1.352 -2.372 0.832", "H -0.202 -0.839 3.442", "H 0.343 1.158 2.350", "H -2.264 2.291 -0.754", "H -0.808 1.365 -1.854", "H 1.101 -1.293 -1.196", "H -0.343 -1.574 -1.645", "H 0.808 1.607 -1.640", "H 1.542 2.551 0.136", "H 0.292 0.213 -2.259", "H 2.007 1.093 -0.088"], "the products' complex": ["B -1.063 2.659 2.090", "Si 0.442 1.374 2.218", "Si -1.331 -0.804 0.972", "F -2.368 -1.027 2.158", "F -2.115 0.009 -0.145", "F -1.060 -2.243 0.357", "O 1.111 -2.864 -1.920", "O 0.018 -0.130 1.438", "O -0.609 -1.027 -3.028", "O 2.207 -0.832 -0.389", "O 0.760 1.026 -1.830", "H -1.223 2.973 0.907", "H -2.067 2.081 2.522", "H -0.818 3.656 2.778", "H 0.851 0.901 3.580", "H 1.743 1.682 1.548", "H 0.616 -3.476 -1.355", "H 1.625 -0.749 0.387", "H -1.514 -1.039 -2.681", "H 0.422 -2.284 -2.331", "H 1.378 0.438 -1.328", "H 1.862 -1.619 -0.876", "H 1.323 1.522 -2.443", "H -0.189 -0.225 -2.628"]}, "run_times": ["search by a learned potential (OrbMol-v2) plus a model of solvation (24 atoms): 642 s on 32 vCPUs (Intel Xeon).", "convergence of saddles, with the descents to their ends, by B3LYP-D4 in C-PCM water, in PySCF, 3 runs (24 atoms): 640 to 1,439 s each on 8 vCPUs (AMD EPYC, Intel Xeon).", "relaxation of the lowest candidates by B3LYP-D4 in C-PCM water, in PySCF, 4 runs (24 atoms): 267 to 541 s each on 8 vCPUs (AMD EPYC, Intel Xeon).", "vibrations by B3LYP-D4 in C-PCM water, in PySCF, 6 runs (24 atoms): 635 to 862 s each on 16 vCPUs (AMD EPYC, Intel Xeon).", "def2-TZVPD single points in PySCF, in four functionals in SMD water, and in ωB97M-V also in C-PCM and a vacuum, 13 runs (3 to 24 atoms): 18 to 1,072 s each on 4 vCPUs (AMD EPYC, Intel Xeon).", "search by a learned potential (OrbMol-v2) plus a model of solvation, 3 runs (11 to 13 atoms): 18 to 121 s each on 16 vCPUs (AMD EPYC, Intel Xeon).", "relaxation of the lowest candidates by B3LYP-D4 in C-PCM water, in PySCF, 5 runs (3 to 13 atoms): 17 to 165 s each on 4 vCPUs (AMD EPYC).", "vibrations by B3LYP-D4 in C-PCM water, in PySCF, 5 runs (3 to 13 atoms): 7 to 301 s each on 4 vCPUs (AMD EPYC, Intel Xeon).", "search by a learned potential (OrbMol-v2) plus a model of solvation, 2 runs (3 to 4 atoms): 10 to 60 s each on 4 vCPUs (AMD EPYC)."]}